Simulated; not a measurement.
{"formula": "LaZnSbO", "space_group": "P4/nmm", "property": "point defect", "of": {"defect": "Al on Zn's site"}, "method": {"name": "HSE06 supercell at one k-point, with the atoms held where r²SCAN left them after a search in PBEsol, and corrected for its size", "program": "VASP 6.6.1, with our DFT code for the band gap and the permittivities, and pydefect 0.10.1 for the correction"}, "notes": ["Only the nearest neighbours are listed, so longer bonds may be left out.", "A shallow level's depth isn't the hybrid's own, since the model takes its mass and permittivity from the study in r²SCAN.", "The remaining notes are on the crystal's structure and ground state.", "With spin–orbit coupling a gap in r²SCAN is usually too narrow, so it needn't be nearer the real one than the gap without."], "caution": "Some of these results are doubtful; see the notes after them.", "structure": {"origin_choice": 2, "cell": {"a": 4.228, "c": 9.602}, "sites": [["La", "2c", 0.25, 0.25, 0.3796], ["Zn", "2a", 0.75, 0.25, 0], ["Sb", "2c", 0.25, 0.25, 0.8226], ["O", "2b", 0.75, 0.25, 0.5]], "relaxed_in": "r²SCAN", "starting_structure": "a calculated one from the Materials Project"}, "values": {"host_band_gap_eV": 0.58, "stable_charges": [1, 0], "transition_levels": [{"charges": "+1/0", "above_valence_band_eV": 0.58, "below_conduction_band_eV": 0.0, "kind": "shallow donor"}]}, "ground_state": {"method": "r²SCAN", "program": "our DFT code", "energy_above_hull_meV_per_atom": 0, "magnetic_order": "none"}, "notes_on_the_results": {"notes": ["Charges from +1 to −1 were calculated, in a supercell of 48 atoms whose images lie 9.5 Å apart. There, at one mean-value k-point, away from Γ, VASP relaxed eleven defect structures with PBEsol, and then, with r²SCAN, the best at each charge that the defect held. A relaxation stops, often at its first step in the second functional, once it is predicted to gain under 4 meV more in the first or 8 meV in the second, and that gain is counted. One that runs out of steps may have up to 50 meV left. The size correction (after Kumagai and Oba) uses a static permittivity of 24 to 26 by axis, from our DFT code's perturbation theory with r²SCAN. That functional gives this crystal a direct gap of only 0.20 eV, so the permittivity is a rough one, from a coarse k-mesh that avoids the points of high symmetry.", "VASP then ran HSE06 on two of the defect's structures and on the perfect cell, with the atoms held. Those are the states that were stable in r²SCAN or might become so, and the hybrid hasn't tested any other charge. The valence-band top is the perfect cell's highest level, moved by r²SCAN's step from its k-point to the true top, and the gap of 0.6 eV is HSE06's by our DFT code. Spin–orbit coupling is left out, and may narrow that gap by up to a few tenths of an eV.", "As the Fermi level rises through the gap, the defect's charge goes from +1 to 0. (+1/0) is shallow: no deeper state of its electron was found, and a hydrogen-like model with a calculated band mass of 0.19 free-electron masses binds it by under 0.01 eV. No negative state was found to be stable in the gap.", "Counting from the valence-band top, the study from r²SCAN's energies, in the same gap, has (+1/0) shallow, under 0.01 eV from the conduction-band bottom by a hydrogen-like model.", "At a charge of +1, it has 4 Sb at 2.67 Å and 4 Zn at 3.06 Å, where Zn had 4 Sb at 2.71 Å and 4 Zn at 2.99 Å.", "In HSE06 some of the charge is in a band at a charge of 0, so that state is left out.", "At a charge of −1 the extra electrons spread widely from each of the search's usual starting structures that settled in PBEsol, whose conduction band lies too low. So four distorted starting structures were relaxed again at a k-point where that band lies 0.37 eV higher. The lowest structure that kept those electrons localised was relaxed in r²SCAN at the usual k-point, and kept them there too.", "These further numbers aren't settled. A state at a charge of 0 isn't counted, since some of the charge is in a band. If it is counted, then by HSE06's own states, at +1 and 0, (+1/0) lies 0.60 eV inside the conduction band. The energy of so spread an electron depends on the cell. At its one k-point, the perfect crystal's lowest empty level lies 0.96 eV above the conduction-band bottom, and the electron gains up to 0.13 eV by exchange with itself.", "The remaining notes are on the crystal's structure and ground state.", "In r²SCAN, a gap as narrow as this crystal's is often half the real one, or less."], "on_the_method": {"known_error": "Twenty donors' levels were 0.13 eV from measured ones on average, but the eight deeper than 0.1 eV were 0.3 off and the worst 1.2."}}, "run_times": {"this_property": ["Our DFT code, r²SCAN single point (8 atoms, 64 k-points): 8 s on 4 vCPUs (Intel Xeon).", "Our DFT code, HSE06 single point (8 atoms, 147 k-points): 2.0 min on 16 vCPUs (Intel Xeon).", "Our DFT code, HSE06 single point with band energies, 5 runs (8 atoms, 147 k-points): from 2.5 min (bands at 5 k-points) to 4.9 min (bands at 9 k-points) on 16 vCPUs (Intel Xeon), summing to 19 min.", "Our DFT code, r²SCAN single point with band energies (8 atoms, 147 k-points, bands at 4 k-points): 11 s on 4 vCPUs (Intel Xeon).", "Our DFT code, r²SCAN DFPT permittivity and Born charges with their ground state (8 atoms, 75 k-points): 5.6 min on 4 vCPUs (Intel Xeon).", "Our DFT code, r²SCAN DFPT Γ-point phonons with their ground state (8 atoms, 75 k-points): 6.2 min on 16 vCPUs (Intel Xeon).", "pydefect, finite-size charge corrections, 12 runs: 1 to 3 s each on 4 vCPUs, summing to 24 s.", "Its runs, timed or not, include those on the perfect crystal, and the semilocal search for the defect's structures."]}}